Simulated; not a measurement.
{"formula": "NiAsS", "space_group": "Pmn2_1", "property": "band gap", "method": {"name": "HSE06, without phonons or spin–orbit coupling", "program": "dft", "known_error": "In our tests HSE06 and r²SCAN disagreed on which magnets are half-metals, as on Co₂MnSi and Co₂FeSi, and we have no test of one spin's gap against measurement."}, "notes": ["HSE06 exaggerates a metal's splitting of the spins, and can make a half-metal of one that really has no such gap, or no moments.", "The calculation keeps the crystal's symmetry, so it could miss a gap that needs orbitals or charges to order, or atoms to pair.", "The remaining notes are on the crystal's structure and ground state.", "r²SCAN can give a metal moments that are too large, or that the real one lacks, and can choose the wrong order."], "caution": "Some of these results are doubtful; see the notes after them.", "values": {"band_gap_eV": 0.0, "gap_of_one_spin_eV": 1.17, "sizes_of_the_largest_moments_within_atomic_spheres_μB": {"Ni": 1.05}}, "structure": {"cell": {"a": 3.556, "b": 4.699, "c": 5.663}, "sites": [["Ni", "2a", 0, 0.2404, 0], ["As", "2a", 0, 0.4527, 0.3803], ["S", "2a", 0, 0.0577, 0.6228]], "relaxed_in": "r²SCAN", "starting_structure": "a calculated one from the Alexandria database"}, "ground_state": {"method": "r²SCAN", "program": "dft", "energy_above_hull_meV_per_atom": 0, "band_gap_eV": 0.0, "magnetic_order": "ferromagnetic"}, "notes_on_the_results": {"notes": ["It is a half-metal in HSE06: the minority spin has a gap of 1.17 eV, with the Fermi level about 0.7 eV above the gap's lower edge.", "In r²SCAN it isn't a half-metal.", "HSE06's run for the gap ends with other moments than the ground state's: the net moment per formula unit goes from 0.63 to 1.00 μB."]}, "run_times": {"this_property": ["HSE06 single point with band energies, 2 runs (6 atoms, 192 k-points, bands at 7 k-points, spin-polarised): 58 to 61 s each on 16 vCPUs (AMD EPYC).", "PBEsol+U single point, 4 runs (6 atoms, 36 k-points, spin-polarised): 7 s each on 4 vCPUs (AMD EPYC), summing to 28 s.", "PBEsol+U search for the lowest filling of the orbitals (6 atoms, 36 k-points, spin-polarised, light settings): 10 s on 4 vCPUs (AMD EPYC).", "Together these used 34 vCPU-minutes."]}}